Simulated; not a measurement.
{"formula": "Sr5Ge3F", "space_group": "I4/mcm", "property": "Bader charges", "method": {"name": "r²SCAN, with Bader's analysis of the density", "program": "our DFT code", "known_error": "In our tests on over 100 crystals, our DFT code's and VASP's mean charges of an element differed by 0.01 e in the median, and by about 0.3 e at most, in perchlorates, where our DFT code's match a calculation with all the electrons."}, "notes": ["Sites are numbered by element in the order of the structure's list, and are given only where an element's atoms differ by 0.05 e or more.", "A Bader charge is not an oxidation state: in a salt it's usually smaller, and in an alloy it also counts how the atoms share the space.", "Our own script averages the atoms' charges, and gives any maximum of the density on a bond between two like atoms of a non-metal or metalloid to those atoms.", "Electrons between the atoms, as in an electride, count as an atom's unless the density has a maximum there."], "caution": "The crystal's structure or ground state is in some doubt; see the notes after the results.", "values": {"mean_charges_e": {"Sr": 1.34, "Ge": -1.94, "F": -0.91}, "charges_of_unlike_sites_e": {"Sr1": 1.27, "Sr2": 1.36, "Ge1": -2.43, "Ge2": -1.69}, "mean_basin_volumes_Å3": {"Sr": 21.6, "Ge": 45.3, "F": 15.8}}, "structure": {"cell": {"a": 8.142, "c": 15.67}, "sites": [["Sr", "4c", 0, 0, 0], ["Sr", "16l", 0.1666, 0.6666, 0.15], ["Ge", "4a", 0, 0, 0.25], ["Ge", "8h", 0.3891, 0.8891, 0], ["F", "4b", 0, 0.5, 0.25]], "relaxed_in": "r²SCAN", "starting_structure": "a calculated one from the Alexandria database"}, "ground_state": {"method": "r²SCAN", "program": "our DFT code", "energy_above_hull_meV_per_atom": 2, "magnetic_order": "ferromagnetic"}, "notes_on_the_results": {"notes": ["The remaining notes are on the crystal's structure and ground state.", "DFT often gives a metal weak moments that the real one lacks, so this one's may not be real."]}, "run_times": {"this_property": ["Our DFT code, r²SCAN single point with Bader charges (18 atoms, 200 k-points, spin-polarised): 53 s on 16 vCPUs (AMD EPYC)."]}}